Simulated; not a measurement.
{"formula": "RbCl", "space_group": "Fm-3m", "property": "sound speeds, the Debye temperature, and rough estimates of the thermal conductivity", "method": {"name": "Christoffel's equation for sound, starting from the crystal as relaxed in revPBE", "program": "dft", "run_in": "revPBE", "by_quantity": ["Debye temperature, longitudinal speed of sound, transverse speed of sound: revPBE, from the elastic constants"], "in_general": "The elastic constants, from strained cells in the ground state's own method, give the speeds and the Debye temperature. Cahill's model gives the conductivity of a glass, and Slack's formula a rough one for the crystal, with no scattering calculated and the anharmonicity guessed from Poisson's ratio. In our test on 51 measured crystals, with r²SCAN's elastic constants, Slack's was typically off by a factor of 2.6, either way. The ground state's own program gives the stresses. Our own scripts fit the elastic constants to them, and apply the published formulas."}, "values": {"longitudinal_sound_speed_of_a_polycrystal_in_km/s": 2.83, "shear_sound_speed_of_a_polycrystal_in_km/s": 1.63, "Debye_mean_of_the_sound_speeds_in_km/s": 1.79, "highest_sound_speed_in_any_direction_in_km/s": 3.05, "lowest_sound_speed_in_any_direction_in_km/s": 1.46, "acoustic_impedance_of_a_polycrystal_in_MRayl": 7.0, "Debye_temperature_from_the_elastic_constants_in_K": 155, "least_lattice_thermal_conductivity_at_300_K_by_Cahill's_model_in_W/(m_K)": 0.28, "lattice_thermal_conductivity_at_300_K_by_Slack's_formula_in_W/(m_K)": 2.3}, "structure": {"cell": {"a": 6.881}, "sites": [["Rb", "4a", 0, 0, 0], ["Cl", "4b", 0.5, 0.5, 0.5]], "relaxed_in": "revPBE", "starting_structure": "a measured one from the Crystallography Open Database"}, "notes_on_the_results": {"notes": ["Sound, from the elastic constants by the DFT code's revPBE: in a polycrystal 2.83 km/s lengthwise and 1.63 in shear, from a bulk modulus of 11.0 GPa, a shear modulus of 6.5 GPa and a density of 2.47 g/cm³. Its acoustic impedance is 7.0 MRayl.", "The three waves' speeds in km/s are 3.05, 1.46 and 1.46 along a. Over all directions they range from 1.46 to 3.05.", "Debye temperature: 155 K, from a mean speed of 1.79 km/s, which is over the single crystal's directions and weights the slowest waves most.", "Cahill's model gives 0.28 W/(m K) at 300 K for the conductivity that its lattice would have as a glass, which is roughly the least that it could have.", "Slack's formula gives 2.3 W/(m K) at 300 K, for 2 atoms in the primitive cell and a Grüneisen parameter of 1.52, which is only guessed from Poisson's ratio, 0.25. No scattering of phonons was calculated."]}, "run_times": {"this_calculation": ["revPBE relaxation in a fixed cell for the elastic constants, 2 runs (2 atoms, 6×6×6 k-mesh, 1 step): 1 s each on 4 vCPUs (Intel Xeon)."]}}